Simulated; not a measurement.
{"formula": "Ba4AgZn3", "space_group": "Pmm2", "property": "optical response and colour of a metal", "method": {"name": "r²SCAN", "program": "dft", "known_error": "In our tests on 21 metals, its reflectance near 633 nm missed the measured one by 4 percentage points in the median, but by 19 to 28 in copper, TiN and AuAl₂, and in an earlier test by 38 in VN."}, "notes": ["The spectrum is that of independent particles, without local fields or spin–orbit coupling. The free electrons' damping isn't calculated, but taken as 0.1 eV. The transitions between bands are smeared by 0.1 eV, and their lifetimes, which would smooth peaks and dips, are left out.", "A reflectance is a flat surface's at normal incidence, and the colour is that of its mirror reflection in daylight. They and ε are means over polarisations. The film is free-standing and has that mean ε, and the sunlight is AM1.5G. The sphere is far smaller than the wavelength, and a value for a range is a mean over photon energy. The dip is the lowest clear local minimum from 390 to 750 nm, and its place is only rough.", "The lowest plasmon is taken as the first energy at which ε₁ rises through zero with an ε₂ under 2, or under 5 if that zero is sharp. The strongest peak of energy loss can lie far higher."], "structure": {"cell": {"a": 5.115, "b": 4.745, "c": 11.698}, "sites": [["Ba", "1a", 0, 0, 0], ["Ba", "1b", 0, 0.5, 0.287], ["Ba", "1c", 0.5, 0, 0.4949], ["Ba", "1d", 0.5, 0.5, 0.7912], ["Ag", "1a", 0, 0, 0.6966], ["Zn", "1b", 0, 0.5, 0.5898], ["Zn", "1c", 0.5, 0, 0.1877], ["Zn", "1d", 0.5, 0.5, 0.0975]], "relaxed_in": "r²SCAN", "starting_structure": "a calculated one from the Alexandria database"}, "values": {"unscreened_plasma_energy_of_free_electrons_eV": 2.67, "least_unscreened_plasma_energy_over_polarisations_eV": 1.79, "polarisation_of_plasmon_and_onset": "along b", "lowest_plasmon_eV": 7.83, "interband_onset_eV": null, "reflectance_percent": {"450 nm": 43, "550 nm": 58, "633 nm": 64, "650 nm": 64}, "permittivity_at_633_nm": {"ε1": -8.6, "ε2": 13}, "dip_in_reflectance": {"wavelength_nm": 390, "reflectance_percent": 40}, "interband_ε2": {"0.5 eV": 59, "0.75 eV": 31, "1 eV": 26, "1.25 eV": 26, "1.5 eV": 19, "2 eV": 11, "3 eV": 5.7, "5 eV": 2.8}, "plasmonic_quality_−ε1/ε2_at_633_nm": 0.68, "colour_CIELAB": {"L*": 81, "a*": 0, "b*": 14, "C*": 14}, "sunlight_absorbed_by_an_opaque_piece_percent": 40, "daylight_through_a_10_nm_film_percent": 43, "width_of_hyperbolic_range_eV": 0.0, "absorption_of_a_small_sphere_in_water_um2_per_um3": {"400 to 700 nm": 35, "700 to 1350 nm": 6.3}, "mean_interband_ε2_from_800_to_2500_nm": 30}, "ground_state": {"method": "r²SCAN", "program": "dft", "energy_above_hull_meV_per_atom": 21, "magnetic_order": "none"}, "notes_on_the_results": {"notes": ["The free electrons' plasma energy is 2.67 eV (2.9 along a, 3.2 along b and 1.8 along c). The plasmon is given for light polarised along b, where the crystal conducts best. With the transitions between bands, the lowest plasmon lies at 7.83 eV, where that polarisation's ε₁ rises through zero and ε₂, with the free electrons' part, is 0.79. By axis, the lowest plasmons are: none under 8 eV (a zero at 2.80 eV is too damped) along a, 7.83 eV along b and 7.98 eV (a zero at 0.39 eV is too damped) along c.", "For light polarised along b, the ε₂ of the transitions between bands is already over 1 at 0.3 eV, the lowest energy that is looked at, so no onset is given. A clear window, in which it stays under 1 just above the plasmon, is looked for only where the plasmon lies under 5 eV.", "At 633 nm, depending on the polarisation, it reflects 59% along a, 67% along b and 66% along c, a contrast of 8 points.", "The absorption of a small sphere of it in water has no strong, clear peak between 0.5 and 5 eV, but rises to 118 μm² per μm³ by 5 eV. The sphere's plasmon needs ε₁ near −3.5 and a small ε₂.", "From 2.81 eV to 4.01 eV, ε₁ is negative for one polarisation and positive for another, and that is the widest of several such stretches. But to count as hyperbolic it has to be larger in size than ε₂ in both, and no such range is 0.05 eV wide. Within that stretch it comes nearest at 3.52 eV, where ε is 2.0 + 4.9i along a, −2.0 + 4.2i along b and −5.1 + 7.2i along c."]}, "run_times": {"this_property": ["r²SCAN single point with independent-particle optics (8 atoms, 210 k-points, 105-point k-mesh for the optics, 145 bands, k·p interpolation between the k-points): 1.7 min on 4 vCPUs (AMD EPYC)."]}}